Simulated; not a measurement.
{"formula": "Mg2GeO4", "space_group": "Fd-3m", "property": "electronic permittivity and Born charges", "method": {"name": "HSE06 perturbation theory, with the ions held, on the structure from r²SCAN", "program": "dft", "known_error": "In our tests of HSE06 on 19 crystals without moments, the electronic permittivity was typically 2% from the measured one, and at worst 35% too low."}, "notes": ["The indices and the reflectance, at normal incidence, hold well below the gap and above the vibrations, and the polarisability is by Clausius and Mossotti's relation.", "Tensors have x along a and y in the plane of a and b, and a Born tensor is that of the atom at its site's listed position, with a row for each direction of the field.", "The structure's stability wasn't tested in HSE06.", "The remaining notes are on the crystal's structure and ground state.", "The measured crystal that matches it was made under high pressure, and may be only metastable at normal pressure.", "The gap in r²SCAN is typically 20 to 30% too narrow, by our tests."], "caution": "The crystal's structure or ground state is in some doubt; see the notes after the results.", "structure": {"origin_choice": 2, "cell": {"a": 8.248}, "sites": [["Mg", "16c", 0, 0, 0], ["Ge", "8b", 0.375, 0.375, 0.375], ["O", "32e", 0.2502, 0.2502, 0.2502]], "relaxed_in": "r²SCAN", "starting_structure": "a measured one from the Crystallography Open Database"}, "values": {"electronic_permittivity": 3.1, "refractive_index": 1.76, "principal_refractive_indices": [1.76, 1.76, 1.76], "birefringence": 0.0, "reflectance_below_the_gap": 0.076, "electronic_polarisability_Å3_per_formula_unit": 6.89, "electronic_permittivity_tensor": [[3.1, 0, 0], [0, 3.1, 0], [0, 0, 3.1]], "born_charges_e": [{"site": "Mg", "mean": 2.1, "tensor": [[2.1, -0.19, -0.19], [-0.19, 2.1, -0.19], [-0.19, -0.19, 2.1]]}, {"site": "Ge", "mean": 3.3}, {"site": "O", "mean": -1.88, "tensor": [[-1.88, -0.3, -0.3], [-0.3, -1.88, -0.3], [-0.3, -0.3, -1.88]]}]}, "measured": ["The measured refractive index is 1.769, on a powder (Swanson et al., NBS Circular 539, 1960).", "An index that is measured with visible or near-infrared light lies above its long-wavelength limit, and the more so the nearer the light is to the gap.", "Measured: refractive index 1.768 (spinel, at 589 nm)."], "ground_state": {"method": "r²SCAN", "program": "dft", "energy_above_hull_meV_per_atom": 0, "magnetic_order": "none"}, "notes_on_the_results": {"notes": ["The remaining notes are on the crystal's structure and ground state.", "Learned potentials relaxed some other structures of this formula and put them higher, and DFT didn't calculate them, so one may still be lower."]}, "run_times": {"this_property": ["HSE06 single point (14 atoms, 16 k-points): 4 s on 16 vCPUs (AMD EPYC).", "HSE06 DFPT permittivity and Born charges with their ground state (14 atoms, 16 k-points, 32-point k-mesh for the field's response in a reduced basis, 2×2×2 k-mesh for the exact exchange in that response): 3.3 min on 16 vCPUs (AMD EPYC).", "Together these used 54 vCPU-minutes."]}}